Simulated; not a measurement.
{"series": "On the (100) face of a rock-salt oxide, a metal atom takes 2 tfac", "what_changes": "the compound", "about": "These values are gathered from the members' own records, and the series may have further members that aren't given here. A pair of members is compared in the methods that have both. The methods disagree on it if two put it in opposite orders, each by more than any stated margin, and it's otherwise too close to tell if one is within that margin. Signs are counted likewise. A percentage is null where the mean size is within the margin. Agreement between methods doesn't show that they're right.", "quantities": [{"quantity": "the energy to take up the last ligand from its acid, in eV", "methods_and_checks": ["A model of a step in thermal atomic layer etching. Materials and reagents are varied systematically, so this pair needn't be a known or workable etch. Each value is the energy of its equation's right side less the left, so a large positive one is a very unfavourable step. What isn't in square brackets is a gas. Each gas is the one written molecule, though some would condense or form dimers, as those of Al and Ga do strongly. Plane-wave PAW DFT, with no zero-point terms. Learned potentials proposed the structures, r²SCAN+rVV10 converged them, and any other method is a single point on those. RPBE has no dispersion term, so can put a state that dispersion binds, as it does a large adsorbed molecule, far too high. This sort missed our check against whether acetylacetone etches oxide powders continuously, a little or not at all, which tests only an order. Over 9 cases, the energy of an atom's whole removal from one flat face in r²SCAN+rVV10 put 7 of 20 like pairs (35%) in the measured order, where the mark was 75% and chance gives 50%. So these energies alone don't tell which oxides an acid etches. No other acid was tested. Split afterwards, 4 of 6 pairs of one valence were right, but only 3 of the other 14. The likely reason is that these energies lack the entropy of the gas that is used up, and so favour a metal that takes more ligands. With two or more ligands on the atom, one search alone can miss a far lower form. "], "members": [{"member": "CaO", "note": "[Ca with 1 tfac, 1 H] + Htfac → [Ca with 2 tfac, 2 H]. With 2 tfac, a ligand is mainly bonded to a neighbouring Ca atom. tfac is trifluoroacetylacetonate.", "r²SCAN+rVV10": -2.53, "HSE06-D3(BJ)": -2.6, "rev-vdW-DF2": -2.21, "RPBE": -1.2, "ωB97M-V": -2.61}, {"member": "MgO", "note": "[Mg with 1 tfac, 1 H] + Htfac → [Mg with 2 tfac, 2 H]. tfac is trifluoroacetylacetonate. By a learned potential, the surface with 2 tfac on its Mg atom and 2 H on its O atoms is metastable by about 0.6 eV. Its own record lists a doubt.", "r²SCAN+rVV10": -1.35, "HSE06-D3(BJ)": -1.37, "rev-vdW-DF2": -1.12, "RPBE": -0.29, "ωB97M-V": -1.39}, {"member": "NiO", "note": "[Ni with 1 tfac, 1 H] + Htfac → [Ni with 2 tfac, 2 H]. With 2 tfac, the Ni atom has moved 2.9 Å from its site, and is already partly removed. tfac is trifluoroacetylacetonate. HSE06-D3(BJ) is less sure here. Its own record lists a doubt.", "r²SCAN+rVV10": -1.61, "HSE06-D3(BJ)": -1.29, "rev-vdW-DF2": -1.4, "RPBE": 0.05, "ωB97M-V": -1.45}], "agreement": {"margin": 0.03, "all methods but RPBE": {"on_each_member's_sign": {"agree": 3, "disagree": 0}, "on_each_pair's_order": {"agree": 2, "disagree": 1}}, "all methods": {"on_each_member's_sign": {"agree": 2, "disagree": 1}, "on_each_pair's_order": {"agree": 2, "disagree": 1}}, "HSE06-D3(BJ) against r²SCAN+rVV10": {"on_each_member's_sign": {"agree": 3, "disagree": 0}, "on_each_pair's_order": {"agree": 2, "disagree": 1}, "mean_difference": 0.0767, "mean_absolute_difference_as_percent_of_the_mean_size": 7.5, "mean_absolute_difference_in_changes_between_members_as_percent_of_their_mean_size": 33.1}, "rev-vdW-DF2 against r²SCAN+rVV10": {"on_each_member's_sign": {"agree": 3, "disagree": 0}, "on_each_pair's_order": {"agree": 3, "disagree": 0}, "mean_difference": 0.253, "mean_absolute_difference_as_percent_of_the_mean_size": 13.8, "mean_absolute_difference_in_changes_between_members_as_percent_of_their_mean_size": 9.3}, "ωB97M-V against r²SCAN+rVV10": {"on_each_member's_sign": {"agree": 3, "disagree": 0}, "on_each_pair's_order": {"agree": 3, "disagree": 0}, "mean_difference": 0.0133, "mean_absolute_difference_as_percent_of_the_mean_size": 5.1, "mean_absolute_difference_in_changes_between_members_as_percent_of_their_mean_size": 20.3}, "RPBE against r²SCAN+rVV10": {"on_each_member's_sign": {"agree": 2, "disagree": 1}, "on_each_pair's_order": {"agree": 2, "disagree": 1}, "mean_difference": 1.35, "mean_absolute_difference_as_percent_of_the_mean_size": 73.8, "mean_absolute_difference_in_changes_between_members_as_percent_of_their_mean_size": 50.8}}}, {"quantity": "the energy for the atom to leave with its ligands, in eV", "methods_and_checks": ["A model of a step in thermal atomic layer etching. Materials and reagents are varied systematically, so this pair needn't be a known or workable etch. Each value is the energy of its equation's right side less the left, so a large positive one is a very unfavourable step. What isn't in square brackets is a gas. Each gas is the one written molecule, though some would condense or form dimers, as those of Al and Ga do strongly. Plane-wave PAW DFT, with no zero-point terms. Learned potentials proposed the structures, r²SCAN+rVV10 converged them, and any other method is a single point on those. RPBE has no dispersion term, so can put a state that dispersion binds, as it does a large adsorbed molecule, far too high. This sort missed our check against whether acetylacetone etches oxide powders continuously, a little or not at all, which tests only an order. Over 9 cases, the energy of an atom's whole removal from one flat face in r²SCAN+rVV10 put 7 of 20 like pairs (35%) in the measured order, where the mark was 75% and chance gives 50%. So these energies alone don't tell which oxides an acid etches. No other acid was tested. Split afterwards, 4 of 6 pairs of one valence were right, but only 3 of the other 14. The likely reason is that these energies lack the entropy of the gas that is used up, and so favour a metal that takes more ligands. With two or more ligands on the atom, one search alone can miss a far lower form. "], "members": [{"member": "CaO", "note": "[Ca with 2 tfac, 2 H] → [vacancy, 2 H] + Ca(tfac)₂. With 2 tfac, a ligand is mainly bonded to a neighbouring Ca atom.", "r²SCAN+rVV10": 4.43, "HSE06-D3(BJ)": 4.77, "rev-vdW-DF2": 3.82, "RPBE": 1.37, "ωB97M-V": 4.53}, {"member": "MgO", "note": "[Mg with 2 tfac, 2 H] → [vacancy, 2 H] + Mg(tfac)₂. By a learned potential, the surface with 2 tfac on its Mg atom and 2 H on its O atoms is metastable by about 0.6 eV. Its own record lists a doubt.", "r²SCAN+rVV10": 2.92, "HSE06-D3(BJ)": 3.26, "rev-vdW-DF2": 2.33, "RPBE": 0.2, "ωB97M-V": 2.95}, {"member": "NiO", "note": "[Ni with 2 tfac, 2 H] → [vacancy, 2 H] + Ni(tfac)₂. With 2 tfac, the Ni atom has moved 2.9 Å from its site, and is already partly removed. In r²SCAN+rVV10 another spin of Ni(tfac)₂ lies within 0.3 eV, which the other methods didn't calculate and may prefer. The Ni ion's spin changes, on which methods differ much. HSE06-D3(BJ) is less sure here. Its own record lists a doubt.", "r²SCAN+rVV10": 3.24, "HSE06-D3(BJ)": 3.07, "rev-vdW-DF2": 1.75, "RPBE": -1.17, "ωB97M-V": 3.42}], "agreement": {"margin": 0.03, "all methods but RPBE": {"on_each_member's_sign": {"agree": 3, "disagree": 0}, "on_each_pair's_order": {"agree": 2, "disagree": 1}}, "all methods": {"on_each_member's_sign": {"agree": 2, "disagree": 1}, "on_each_pair's_order": {"agree": 2, "disagree": 1}}, "HSE06-D3(BJ) against r²SCAN+rVV10": {"on_each_member's_sign": {"agree": 3, "disagree": 0}, "on_each_pair's_order": {"agree": 2, "disagree": 1}, "mean_difference": 0.17, "mean_absolute_difference_as_percent_of_the_mean_size": 8.0, "mean_absolute_difference_in_changes_between_members_as_percent_of_their_mean_size": 33.8}, "rev-vdW-DF2 against r²SCAN+rVV10": {"on_each_member's_sign": {"agree": 3, "disagree": 0}, "on_each_pair's_order": {"agree": 2, "disagree": 1}, "mean_difference": -0.897, "mean_absolute_difference_as_percent_of_the_mean_size": 25.4, "mean_absolute_difference_in_changes_between_members_as_percent_of_their_mean_size": 59.6}, "ωB97M-V against r²SCAN+rVV10": {"on_each_member's_sign": {"agree": 3, "disagree": 0}, "on_each_pair's_order": {"agree": 3, "disagree": 0}, "mean_difference": 0.103, "mean_absolute_difference_as_percent_of_the_mean_size": 2.9, "mean_absolute_difference_in_changes_between_members_as_percent_of_their_mean_size": 9.9}, "RPBE against r²SCAN+rVV10": {"on_each_member's_sign": {"agree": 2, "disagree": 1}, "on_each_pair's_order": {"agree": 2, "disagree": 1}, "mean_difference": -3.4, "mean_absolute_difference_as_percent_of_the_mean_size": 96.2, "mean_absolute_difference_in_changes_between_members_as_percent_of_their_mean_size": 111.9}}}, {"quantity": "the energy of the whole removal from this site, in eV", "methods_and_checks": ["A model of a step in thermal atomic layer etching. Materials and reagents are varied systematically, so this pair needn't be a known or workable etch. Each value is the energy of its equation's right side less the left, so a large positive one is a very unfavourable step. What isn't in square brackets is a gas. Each gas is the one written molecule, though some would condense or form dimers, as those of Al and Ga do strongly. Plane-wave PAW DFT, with no zero-point terms. Learned potentials proposed the structures, r²SCAN+rVV10 converged them, and any other method is a single point on those. RPBE has no dispersion term, so can put a state that dispersion binds, as it does a large adsorbed molecule, far too high. This sort missed our check against whether acetylacetone etches oxide powders continuously, a little or not at all, which tests only an order. Over 9 cases, the energy of an atom's whole removal from one flat face in r²SCAN+rVV10 put 7 of 20 like pairs (35%) in the measured order, where the mark was 75% and chance gives 50%. So these energies alone don't tell which oxides an acid etches. No other acid was tested. Split afterwards, 4 of 6 pairs of one valence were right, but only 3 of the other 14. The likely reason is that these energies lack the entropy of the gas that is used up, and so favour a metal that takes more ligands. With two or more ligands on the atom, one search alone can miss a far lower form. "], "members": [{"member": "CaO", "note": "[surface] + 2 Htfac → [vacancy, 2 H] + Ca(tfac)₂.", "r²SCAN+rVV10": -0.74, "HSE06-D3(BJ)": -0.53, "rev-vdW-DF2": -0.64, "RPBE": -0.99, "ωB97M-V": -0.77}, {"member": "MgO", "note": "[surface] + 2 Htfac → [vacancy, 2 H] + Mg(tfac)₂. Its own record lists a doubt.", "r²SCAN+rVV10": -0.21, "HSE06-D3(BJ)": 0.07, "rev-vdW-DF2": -0.13, "RPBE": -0.15, "ωB97M-V": -0.25}, {"member": "NiO", "note": "[surface] + 2 Htfac → [vacancy, 2 H] + Ni(tfac)₂. In r²SCAN+rVV10 another spin of Ni(tfac)₂ lies within 0.3 eV, which the other methods didn't calculate and may prefer. The Ni ion's spin changes, on which methods differ much. HSE06-D3(BJ) is less sure here. Its own record lists a doubt.", "r²SCAN+rVV10": -0.09, "HSE06-D3(BJ)": 0.37, "rev-vdW-DF2": -0.75, "RPBE": -0.42, "ωB97M-V": 0.28}], "agreement": {"margin": 0.03, "all methods but RPBE": {"on_each_member's_sign": {"agree": 1, "disagree": 2}, "on_each_pair's_order": {"agree": 1, "disagree": 2}}, "all methods": {"on_each_member's_sign": {"agree": 1, "disagree": 2}, "on_each_pair's_order": {"agree": 1, "disagree": 2}}, "HSE06-D3(BJ) against r²SCAN+rVV10": {"on_each_member's_sign": {"agree": 1, "disagree": 2}, "on_each_pair's_order": {"agree": 3, "disagree": 0}, "mean_difference": 0.317, "mean_absolute_difference_as_percent_of_the_mean_size": 91.3, "mean_absolute_difference_in_changes_between_members_as_percent_of_their_mean_size": 38.5}, "rev-vdW-DF2 against r²SCAN+rVV10": {"on_each_member's_sign": {"agree": 3, "disagree": 0}, "on_each_pair's_order": {"agree": 1, "disagree": 2}, "mean_difference": -0.16, "mean_absolute_difference_as_percent_of_the_mean_size": 80.8, "mean_absolute_difference_in_changes_between_members_as_percent_of_their_mean_size": 116.9}, "ωB97M-V against r²SCAN+rVV10": {"on_each_member's_sign": {"agree": 2, "disagree": 1}, "on_each_pair's_order": {"agree": 3, "disagree": 0}, "mean_difference": 0.1, "mean_absolute_difference_as_percent_of_the_mean_size": 42.3, "mean_absolute_difference_in_changes_between_members_as_percent_of_their_mean_size": 63.1}, "RPBE against r²SCAN+rVV10": {"on_each_member's_sign": {"agree": 3, "disagree": 0}, "on_each_pair's_order": {"agree": 2, "disagree": 1}, "mean_difference": -0.173, "mean_absolute_difference_as_percent_of_the_mean_size": 61.5, "mean_absolute_difference_in_changes_between_members_as_percent_of_their_mean_size": 60.0}}}, {"quantity": "the energy of the whole removal from the bulk crystal, in eV", "methods_and_checks": ["A model of a step in thermal atomic layer etching. Materials and reagents are varied systematically, so this pair needn't be a known or workable etch. Each value is the energy of its equation's right side less the left, so a large positive one is a very unfavourable step. What isn't in square brackets is a gas. Each gas is the one written molecule, though some would condense or form dimers, as those of Al and Ga do strongly. Plane-wave PAW DFT, with no zero-point terms. Learned potentials proposed the structures, r²SCAN+rVV10 converged them, and any other method is a single point on those. RPBE has no dispersion term, so can put a state that dispersion binds, as it does a large adsorbed molecule, far too high. This sort missed our check against whether acetylacetone etches oxide powders continuously, a little or not at all, which tests only an order. Over 9 cases, the energy of an atom's whole removal from one flat face in r²SCAN+rVV10 put 7 of 20 like pairs (35%) in the measured order, where the mark was 75% and chance gives 50%. So these energies alone don't tell which oxides an acid etches. No other acid was tested. Split afterwards, 4 of 6 pairs of one valence were right, but only 3 of the other 14. The likely reason is that these energies lack the entropy of the gas that is used up, and so favour a metal that takes more ligands. With two or more ligands on the atom, one search alone can miss a far lower form. "], "members": [{"member": "CaO", "note": "[Ca's share of the crystal] + 2 Htfac → Ca(tfac)₂ + H₂O.", "r²SCAN+rVV10": 0.07, "HSE06-D3(BJ)": 0.2, "rev-vdW-DF2": 0.04, "RPBE": -0.62, "ωB97M-V": -0.06}, {"member": "MgO", "note": "[Mg's share of the crystal] + 2 Htfac → Mg(tfac)₂ + H₂O. Its own record lists a doubt.", "r²SCAN+rVV10": 0.24, "HSE06-D3(BJ)": 0.43, "rev-vdW-DF2": 0.13, "RPBE": -0.36, "ωB97M-V": 0.14}, {"member": "NiO", "note": "[Ni's share of the crystal] + 2 Htfac → Ni(tfac)₂ + H₂O. In r²SCAN+rVV10 another spin of Ni(tfac)₂ lies within 0.3 eV, which the other methods didn't calculate and may prefer. The Ni ion's spin changes, on which methods differ much. Its own record lists a doubt.", "r²SCAN+rVV10": 0.33, "HSE06-D3(BJ)": 0.57, "rev-vdW-DF2": -0.42, "RPBE": -0.72, "ωB97M-V": 0.53}], "agreement": {"margin": 0.03, "all methods but RPBE": {"on_each_member's_sign": {"agree": 1, "disagree": 2}, "on_each_pair's_order": {"agree": 1, "disagree": 2}}, "all methods": {"on_each_member's_sign": {"agree": 0, "disagree": 3}, "on_each_pair's_order": {"agree": 1, "disagree": 2}}, "HSE06-D3(BJ) against r²SCAN+rVV10": {"on_each_member's_sign": {"agree": 3, "disagree": 0}, "on_each_pair's_order": {"agree": 3, "disagree": 0}, "mean_difference": 0.187, "mean_absolute_difference_as_percent_of_the_mean_size": 87.5, "mean_absolute_difference_in_changes_between_members_as_percent_of_their_mean_size": 42.3}, "rev-vdW-DF2 against r²SCAN+rVV10": {"on_each_member's_sign": {"agree": 2, "disagree": 1}, "on_each_pair's_order": {"agree": 1, "disagree": 2}, "mean_difference": -0.297, "mean_absolute_difference_as_percent_of_the_mean_size": 139.1, "mean_absolute_difference_in_changes_between_members_as_percent_of_their_mean_size": 276.9}, "ωB97M-V against r²SCAN+rVV10": {"on_each_member's_sign": {"agree": 2, "disagree": 1}, "on_each_pair's_order": {"agree": 3, "disagree": 0}, "mean_difference": -0.01, "mean_absolute_difference_as_percent_of_the_mean_size": 67.2, "mean_absolute_difference_in_changes_between_members_as_percent_of_their_mean_size": 126.9}, "RPBE against r²SCAN+rVV10": {"on_each_member's_sign": {"agree": 0, "disagree": 3}, "on_each_pair's_order": {"agree": 1, "disagree": 2}, "mean_difference": -0.78, "mean_absolute_difference_as_percent_of_the_mean_size": 365.6, "mean_absolute_difference_in_changes_between_members_as_percent_of_their_mean_size": 173.1}}}]}